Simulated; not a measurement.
{"formula": "TaS3", "space_group": "P2_1/m", "property": "surface energy and work function", "of": {"face": "(1 0 0)", "terminations": ["S, with S at 1.63 Å, Ta at 1.82 Å, 2 S at 3.33 Å and S at 4.27 Å beneath it as cut", "S, with S at 0.13 Å, Ta at 1.63 Å, S at 2.23 Å, S at 2.74 Å, S at 3.45 Å, S at 3.87 Å and Ta at 4.05 Å beneath it as cut"]}, "method": {"name": "r²SCAN+rVV10 on a slab", "program": "dft", "known_error": "In our r²SCAN tests, work functions were 0.2 eV too low on average and up to 0.7 (37 faces of 16 crystals), and five elements' mean surface energies within 21% of measurement; compounds' are untested."}, "notes": ["The surface stress is rough: in our test on one face of a metal, it went from 0.8 to 1.9 N/m with the mesh and the thickness.", "Layers, chains or molecules can stay where the learned potential left them, with forces under the limit, so the outer atoms' moves are unsure.", "The cut isn't flat, but goes round some atoms.", "The cut breaks 4.1 Ta–S (2.57 to 2.88 Å) bonds per nm², for the two new faces together.", "The slab's two sides differ, so its energy and stress are their means, and any pair of numbers is in the order of the terminations.", "The slab is bare and stoichiometric. A learned potential (PET-OMat) chose its cut and starting positions, from which r²SCAN+rVV10 relaxed it, with its middle held. A reconstruction may have been missed, and no other thickness was tried.", "The values leave out spin–orbit coupling."], "structure": {"cell": {"a": 9.56, "b": 3.349, "c": 14.738, "beta": 107.66}, "sites": [["Ta", "2e", 0.024, 0.25, 0.3815], ["Ta", "2e", 0.339, 0.25, 0.0409], ["Ta", "2e", 0.3947, 0.25, 0.7023], ["S", "2e", 0.1265, 0.25, 0.5642], ["S", "2e", 0.4051, 0.25, 0.2238], ["S", "2e", 0.4612, 0.25, 0.9062], ["S", "2e", 0.5845, 0.25, 0.4158], ["S", "2e", 0.7705, 0.25, 0.2536], ["S", "2e", 0.7718, 0.25, 0.5997], ["S", "2e", 0.8251, 0.25, 0.0693], ["S", "2e", 0.8398, 0.25, 0.9315], ["S", "2e", 0.9344, 0.25, 0.7343]], "relaxed_in": "r²SCAN+rVV10", "starting_structure": "a measured one from the Crystallography Open Database", "slab": {"atoms": 48, "thickness_A": 18.2, "surface_cell": {"a": 3.35, "b": 14.74, "gamma": 90.0}}}, "values": {"mean_surface_energy_J_per_m2": 0.46, "work_function_eV": [5.95, 4.46], "mean_tensile_surface_stress_averaged_over_directions_N_per_m": 0.2, "outer_atoms_move_out_from_slab_middle_A": [{"S": -0.37}, {"S": -0.03}]}, "ground_state": {"method": "r²SCAN+rVV10", "program": "dft", "energy_above_hull_meV_per_atom": 0, "magnetic_order": "none"}, "run_times": {"this_property": ["The learned potential PET-OMat, first guess at the structure, which DFT may not use (24 atoms): 10 s on 4 vCPUs (Intel Xeon).", "The learned potential PET-OMat, screening and relaxations of candidate slabs, 3 runs (at most 112 atoms): from 2.1 min (1 face) to 4.9 min (12 faces) on 16 vCPUs, summing to 11 min.", "r²SCAN+rVV10 relaxation in a fixed cell, 3 runs (48 atoms, cell with vacuum): from 4.8 min (33 k-points, 5 steps) to 16 min (33 k-points, 6 steps) on 16 vCPUs, summing to 33 min.", "r²SCAN+rVV10 single point, 6 runs: from 38 s (24 atoms, 510 k-points) to 4.9 min (48 atoms, 68 k-points, cell with vacuum) on 16 vCPUs, summing to 12 min.", "Together these used 15 vCPU-hours.", "These runs were for 3 cuts of its faces together."]}}